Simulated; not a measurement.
{"formula": "AuIn2S3Cl", "space_group": "R-3m", "property": "electric field gradients and quadrupole couplings", "method": {"name": "r²SCAN", "program": "dft", "known_error": "These runs use's own PAW data, which differ from the ground state's."}, "notes": ["The gradients are for atoms at rest. Vzz is the tensor's principal value of largest size. A coupling is the size of eQVzz/h, for the isotope's tabulated quadrupole moment Q (Stone, IAEA, INDC(NDS)-0833, 2021). A site's number counts its element's sites in the structure's order.", "Spin–orbit coupling is left out, which can move the gradients at and beside Au and In. In our tests it moved some heavy elements' by next to nothing, and Bi's in Bi₂Se₃ by over half."], "caution": "The crystal's structure or ground state is in some doubt; see the notes after the results.", "values": {"sites": {"Au": {"Vzz_1e21_V_per_m2": 40.7, "asymmetry": 0.0, "Vzz_axis": "along c", "isotope": "197Au", "quadrupole_coupling_size_MHz": 539, "highest_NQR_line_MHz": 269}, "In1": {"Vzz_1e21_V_per_m2": -3.62, "asymmetry": 0.0, "isotope": "115In", "quadrupole_coupling_size_MHz": 67.7, "highest_NQR_line_MHz": 11.3}, "In2": {"Vzz_1e21_V_per_m2": 20.4, "asymmetry": 0.1, "isotope": "115In", "quadrupole_coupling_size_MHz": 381, "highest_NQR_line_MHz": 63.4}, "S": {"Vzz_1e21_V_per_m2": 1.83, "asymmetry": 0.3, "isotope": "33S", "quadrupole_coupling_size_MHz": 3.08, "highest_NQR_line_MHz": 1.56}, "Cl": {"Vzz_1e21_V_per_m2": -1.32, "asymmetry": 0.0, "isotope": "35Cl", "quadrupole_coupling_size_MHz": 2.61, "highest_NQR_line_MHz": 1.3}}}, "structure": {"cell": {"a": 7.727, "c": 18.893}, "sites": [["Au", "6c", 0, 0, 0.4199], ["In", "3a", 0, 0, 0], ["In", "9d", 0.5, 0, 0.5], ["S", "18h", 0.1523, 0.8477, 0.09], ["Cl", "6c", 0, 0, 0.2508]], "relaxed_in": "r²SCAN", "starting_structure": "a calculated one, made by putting other elements into a structure from the Materials Project or the Crystallography Open Database and relaxing it with the learned potential PET-OMat"}, "ground_state": {"method": "r²SCAN", "program": "dft", "energy_above_hull_meV_per_atom": 48, "magnetic_order": "none"}, "notes_on_the_results": {"notes": ["By Löwdin's projections in the DFT code, Au's d orbitals hold 9.75 electrons, and dxy + dx²−y² − (dxz + dyz)/2 − dz² is −0.02, with z along the axis of Vzz. These counts move charge from anions to cations, so they compare only between sites with like neighbours, and to about 0.03 electron. A positive imbalance makes Vzz more positive, but uneven p orbitals, which aren't counted, often outweigh it.", "The gradient at Au is less sure than the known error says. Those of linear gold(I) were 11 to 38% too small, and those of square-planar gold(III) up to 1.9 mm/s off, most of all where the measured one is near zero.", "The remaining notes are on the crystal's structure and ground state.", "In our tests on compounds of Rh, Ir, Pd, Pt or Au with oxygen or a halogen, so narrow a gap in r²SCAN was typically 45 to 65% narrower than HSE06's, which may itself be too wide."]}, "run_times": {"this_property": ["r²SCAN single point with electric field gradients (14 atoms, 5×5×5 k-mesh): 23 s on 4 vCPUs (Intel Xeon).", "r²SCAN single point (14 atoms, 5×5×5 k-mesh): 26 s on 4 vCPUs (Intel Xeon).", "Together these used 3.3 vCPU-minutes."]}}